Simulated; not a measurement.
{"formula": "GdFeGeO5", "space_group": "Pbam", "property": "Bader charges", "method": {"name": "r²SCAN+U (U = 2.5 eV on Fe), with Bader's analysis of the density", "program": "our DFT code", "known_error": "In our tests on over 100 crystals, our DFT code's and VASP's mean charges of an element differed by 0.01 e in the median, and by about 0.3 e at most, in perchlorates, where our DFT code's match a calculation with all the electrons."}, "notes": ["A Bader charge is not an oxidation state: in a salt it's usually smaller, and in an alloy it also counts how the atoms share the space.", "Our own script averages the atoms' charges, and gives any maximum of the density on a bond between two like atoms of a non-metal or metalloid to those atoms.", "The remaining notes are on the crystal's structure and ground state.", "In our tests on oxides, the gap in r²SCAN with a U missed measured ones by 0.5 eV on average, and was about as often too wide as too narrow.", "r²SCAN+U can choose the wrong magnetic order, or give one to a crystal that really has none."], "caution": "The crystal's structure or ground state is in some doubt; see the notes after the results.", "structure": {"cell": {"a": 7.44, "b": 8.556, "c": 5.762}, "sites": [["Gd", "4g", 0.1424, 0.3249, 0], ["Fe", "4e", 0, 0, 0.2515], ["Ge", "4h", 0.1144, 0.642, 0.5], ["O", "4f", 0, 0.5, 0.2905], ["O", "4g", 0.1712, 0.0524, 0], ["O", "4h", 0.1626, 0.077, 0.5], ["O", "8i", 0.1061, 0.7801, 0.256]], "relaxed_in": "r²SCAN+U (U = 2.5 eV on Fe)", "starting_structure": "a guess, made by putting other elements into another crystal's structure, and relaxing or resizing it with learned potentials"}, "values": {"mean_charges_e": {"Gd": 2.22, "Fe": 1.93, "Ge": 2.49, "O": -1.33}, "mean_basin_volumes_Å3": {"Gd": 14.2, "Fe": 7.2, "Ge": 7.2, "O": 12.6}}, "ground_state": {"method": "r²SCAN+U", "program": "our DFT code", "energy_above_hull_meV_per_atom": 12, "magnetic_order": "antiferromagnetic"}, "notes_on_the_results": {"notes": ["The remaining notes are on the crystal's structure and ground state.", "In rougher runs, whose k-points may differ, another magnetic order lies only 0.5 meV per Gd or Fe atom above the one that is given, and has a gap in r²SCAN+U that is about 0.6 eV wider."]}, "run_times": {"this_property": ["Our DFT code, r²SCAN+U single point with Bader charges (32 atoms, 120 k-points, spin-polarised): 52 s on 16 vCPUs (AMD EPYC)."]}}